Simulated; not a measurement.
{"formula": "Rb2(C6HO4Cl2)2(C6H2O4Cl2)·6H2O", "space_group": "P-1", "property": "electric field gradients and quadrupole couplings", "method": {"name": "r²SCAN+rVV10", "program": "dft", "known_error": "In our tests on 74 crystals, 83 quadrupole couplings of various elements lay typically 10% from the measured ones, and within 25% four times in five, though small ones can be far off."}, "notes": ["The gradients are for atoms at rest. Vzz is the tensor's principal value of largest size. A coupling is the size of eQVzz/h, for the isotope's tabulated quadrupole moment Q (Stone, IAEA, INDC(NDS)-0833, 2021). A site's number counts its element's sites in the structure's order.", "Our tests had no ²H. Where water or a CH₃, NH₃ or NH₄ group turns, a measured coupling is an average, and can be far smaller.", "The remaining notes are on the crystal's structure and ground state.", "The gap in r²SCAN+rVV10 is typically 20 to 30% too narrow, by our tests."], "caution": "Some of these results are doubtful; see the notes after them.", "structure": {"cell": {"a": 9.085, "b": 9.1, "c": 9.418, "alpha": 93.26, "beta": 97.67, "gamma": 117.9}, "sites": [["Rb", "2i", 0.1701, 0.2611, 0.0512], ["H", "2i", -0.0067, 0.3363, 0.5475], ["H", "2i", 0.0455, 0.9397, 0.7001], ["H", "2i", 0.0871, 0.2219, 0.4119], ["H", "2i", 0.162, 0.4857, 0.5195], ["H", "2i", 0.144, 0.0445, 0.3989], ["H", "2i", 0.2314, 0.4001, 0.7164], ["H", "2i", 0.3674, 0.5553, 0.8281], ["H", "2i", 0.433, 0.3697, 0.804], ["C", "2i", 0.3122, 0.7909, 0.1621], ["C", "2i", 0.312, 0.9444, 0.1365], ["C", "2i", 0.3334, 0.9862, 0.4679], ["C", "2i", 0.3564, 0.8362, 0.4933], ["C", "2i", 0.3688, 0.9141, 0.8174], ["C", "2i", 0.3713, 0.0689, 0.804], ["C", "2i", 0.4578, 0.7773, 0.1804], ["C", "2i", 0.4743, 0.1406, 0.4757], ["C", "2i", 0.4843, 0.1021, 0.1468], ["O", "2i", 0.0765, 0.1343, 0.3374], ["O", "2i", 0.1125, 0.3716, 0.5447], ["O", "2i", 0.1769, 0.952, 0.4414], ["O", "2i", 0.1826, 0.9565, 0.1061], ["O", "2i", 0.2282, 0.6986, 0.4847], ["O", "2i", 0.2446, 0.0901, 0.7807], ["O", "2i", 0.3087, 0.432, 0.8102], ["O", "2i", 0.4521, 0.6328, 0.1877], ["O", "2i", 0.4818, 0.2336, 0.1216], ["Cl", "2i", 0.1192, 0.6162, 0.1529], ["Cl", "2i", 0.1755, 0.7351, 0.7981], ["Cl", "2i", 0.4555, 0.3169, 0.4522]], "relaxed_in": "r²SCAN+rVV10", "starting_structure": "a measured one from the Crystallography Open Database"}, "values": {"sites": {"Rb": {"Vzz_1e21_V_per_m2": -3.24, "asymmetry": 0.88, "isotope": "87Rb", "quadrupole_coupling_size_MHz": 10.5, "highest_NQR_line_MHz": 5.87}, "H1": {"Vzz_1e21_V_per_m2": 3.5, "asymmetry": 0.1, "isotope": "2H", "quadrupole_coupling_size_MHz": 0.242, "highest_NQR_line_MHz": 0.188}, "H2": {"Vzz_1e21_V_per_m2": 3.1, "asymmetry": 0.11, "isotope": "2H", "quadrupole_coupling_size_MHz": 0.214, "highest_NQR_line_MHz": 0.167}, "H3": {"Vzz_1e21_V_per_m2": 2.98, "asymmetry": 0.11, "isotope": "2H", "quadrupole_coupling_size_MHz": 0.206, "highest_NQR_line_MHz": 0.16}, "H4": {"Vzz_1e21_V_per_m2": 3.54, "asymmetry": 0.11, "isotope": "2H", "quadrupole_coupling_size_MHz": 0.245, "highest_NQR_line_MHz": 0.19}, "H5": {"Vzz_1e21_V_per_m2": 0.86, "asymmetry": 0.23, "isotope": "2H", "quadrupole_coupling_size_MHz": 0.059, "highest_NQR_line_MHz": 0.048}, "H6": {"Vzz_1e21_V_per_m2": 3.19, "asymmetry": 0.11, "isotope": "2H", "quadrupole_coupling_size_MHz": 0.221, "highest_NQR_line_MHz": 0.172}, "H7": {"Vzz_1e21_V_per_m2": 3.3, "asymmetry": 0.12, "isotope": "2H", "quadrupole_coupling_size_MHz": 0.228, "highest_NQR_line_MHz": 0.178}, "H8": {"Vzz_1e21_V_per_m2": 1.54, "asymmetry": 0.1, "isotope": "2H", "quadrupole_coupling_size_MHz": 0.107, "highest_NQR_line_MHz": 0.083}, "C1": {"Vzz_1e21_V_per_m2": 3.58, "asymmetry": 0.23}, "C2": {"Vzz_1e21_V_per_m2": 3.86, "asymmetry": 0.17}, "C3": {"Vzz_1e21_V_per_m2": -2.61, "asymmetry": 0.84}, "C4": {"Vzz_1e21_V_per_m2": 3.56, "asymmetry": 0.29}, "C5": {"Vzz_1e21_V_per_m2": 3.9, "asymmetry": 0.04}, "C6": {"Vzz_1e21_V_per_m2": 3.11, "asymmetry": 0.4}, "C7": {"Vzz_1e21_V_per_m2": -3.22, "asymmetry": 0.74}, "C8": {"Vzz_1e21_V_per_m2": 3.32, "asymmetry": 0.25}, "C9": {"Vzz_1e21_V_per_m2": 3.47, "asymmetry": 0.34}, "O1": {"Vzz_1e21_V_per_m2": -11.3, "asymmetry": 0.82, "isotope": "17O", "quadrupole_coupling_size_MHz": 7.01, "highest_NQR_line_MHz": 1.91}, "O2": {"Vzz_1e21_V_per_m2": -12.0, "asymmetry": 0.93, "isotope": "17O", "quadrupole_coupling_size_MHz": 7.46, "highest_NQR_line_MHz": 1.99}, "O3": {"Vzz_1e21_V_per_m2": 13.0, "asymmetry": 0.37, "isotope": "17O", "quadrupole_coupling_size_MHz": 8.07, "highest_NQR_line_MHz": 2.36}, "O4": {"Vzz_1e21_V_per_m2": -17.1, "asymmetry": 0.07, "isotope": "17O", "quadrupole_coupling_size_MHz": 10.6, "highest_NQR_line_MHz": 3.16}, "O5": {"Vzz_1e21_V_per_m2": -15.7, "asymmetry": 0.12, "isotope": "17O", "quadrupole_coupling_size_MHz": 9.73, "highest_NQR_line_MHz": 2.91}, "O6": {"Vzz_1e21_V_per_m2": -15.0, "asymmetry": 0.28, "isotope": "17O", "quadrupole_coupling_size_MHz": 9.28, "highest_NQR_line_MHz": 2.74}, "O7": {"Vzz_1e21_V_per_m2": -12.0, "asymmetry": 0.82, "isotope": "17O", "quadrupole_coupling_size_MHz": 7.45, "highest_NQR_line_MHz": 2.03}, "O8": {"Vzz_1e21_V_per_m2": 13.0, "asymmetry": 0.08, "isotope": "17O", "quadrupole_coupling_size_MHz": 8.04, "highest_NQR_line_MHz": 2.41}, "O9": {"Vzz_1e21_V_per_m2": -15.4, "asymmetry": 0.2, "isotope": "17O", "quadrupole_coupling_size_MHz": 9.53, "highest_NQR_line_MHz": 2.84}, "Cl1": {"Vzz_1e21_V_per_m2": 35.4, "asymmetry": 0.1, "Vzz_axis": "towards a neighbouring C", "isotope": "35Cl", "quadrupole_coupling_size_MHz": 70.0, "highest_NQR_line_MHz": 35.1}, "Cl2": {"Vzz_1e21_V_per_m2": 35.3, "asymmetry": 0.11, "Vzz_axis": "towards a neighbouring C", "isotope": "35Cl", "quadrupole_coupling_size_MHz": 69.7, "highest_NQR_line_MHz": 34.9}, "Cl3": {"Vzz_1e21_V_per_m2": 36.2, "asymmetry": 0.15, "Vzz_axis": "towards a neighbouring C", "isotope": "35Cl", "quadrupole_coupling_size_MHz": 71.5, "highest_NQR_line_MHz": 35.9}}}, "ground_state": {"method": "r²SCAN+rVV10", "program": "dft", "energy_above_hull_meV_per_atom": 216, "magnetic_order": "none"}, "notes_on_the_results": {"notes": ["By Löwdin's projections, Cl1's p orbital along the axis of Vzz holds 1.26 electrons, and the two across it 1.93 each on average; Cl2's p orbital along the axis of Vzz holds 1.27 electrons, and the two across it 1.93 each on average; Cl3's p orbital along the axis of Vzz holds 1.26 electrons, and the two across it 1.92 each on average. These counts move charge from anions to cations, so they compare only between sites with like neighbours, and to about 0.03 electron. In our tests such counts followed large changes of a gradient, but not always those of about 10%.", "Where the asymmetry is near 1, Vzz's sign and axis say little.", "The remaining notes are on the crystal's structure and ground state.", "Its volume ends 7% smaller than in the measured structure from which it began.", "The crystal's strongest bonds, judged by their lengths, formed layers before its relaxation, and now form a three-dimensional network."]}, "run_times": {"this_property": ["r²SCAN+rVV10 single point with electric field gradients (60 atoms, 60 k-points): 31 s on 16 vCPUs (AMD EPYC).", "r²SCAN+rVV10 single point (60 atoms, 60 k-points): 46 s on 16 vCPUs (AMD EPYC).", "Together these used 21 vCPU-minutes."]}}